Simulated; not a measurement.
{"formula": "Sr2AgF6", "space_group": "P-1", "property": "electric field gradients and quadrupole couplings", "method": {"name": "r²SCAN", "program": "dft", "known_error": "In our tests on 74 crystals, none a known magnet or with a U, 83 quadrupole couplings lay typically 10% from the measured ones, but small ones can be far off, and in four salts with nearly degenerate d orbitals Fe's Mössbauer splittings were mostly 1.6 to 3 times too large."}, "notes": ["The gradients are for atoms at rest. Vzz is the tensor's principal value of largest size. A coupling is the size of eQVzz/h, for the isotope's tabulated quadrupole moment Q (Stone, IAEA, INDC(NDS)-0833, 2021). A site's number counts its element's sites in the structure's order.", "The gradients are those of the magnetic state, whose order, uneven filling of the orbitals or slight distortion can give a site a gradient or an asymmetry that the structure's symmetry forbids. Where it makes a site's atoms differ, the largest is given. An NQR line leaves out the hyperfine field of that order, which would split it.", "The remaining notes are on the crystal's structure and ground state.", "r²SCAN can choose the wrong magnetic order, or give one to a crystal that really has none."], "caution": "Some of these results are doubtful; see the notes after them.", "values": {"sites": {"Ag": {"Vzz_1e21_V_per_m2": -15.6, "asymmetry": 0.39}, "Sr": {"Vzz_1e21_V_per_m2": 3.33, "asymmetry": 0.4, "Vzz_axis": "towards a neighbouring F", "isotope": "87Sr", "quadrupole_coupling_size_MHz": 24.5, "highest_NQR_line_MHz": 4.04}, "F1": {"Vzz_1e21_V_per_m2": -0.9, "asymmetry": 0.82}, "F2": {"Vzz_1e21_V_per_m2": 8.1, "asymmetry": 0.18}, "F3": {"Vzz_1e21_V_per_m2": 10.2, "asymmetry": 0.01}}}, "structure": {"cell": {"a": 4.114, "b": 5.662, "c": 6.735, "alpha": 108.13, "beta": 106.88, "gamma": 95.03}, "sites": [["Ag", "1a", 0, 0, 0], ["Sr", "2i", 0.3312, 0.3316, 0.6682], ["F", "2i", 0.149, 0.4516, 0.3388], ["F", "2i", 0.1936, 0.9481, 0.3156], ["F", "2i", 0.4368, 0.245, 0.0194]], "relaxed_in": "r²SCAN", "starting_structure": "a calculated one from the Alexandria database"}, "ground_state": {"method": "r²SCAN", "program": "dft", "energy_above_hull_meV_per_atom": 47, "magnetic_order": "ferromagnetic", "kind_of_order_is_decided_in_this_method": false}, "notes_on_the_results": {"notes": ["Where the asymmetry is near 1, Vzz's sign and axis say little.", "The remaining notes are on the crystal's structure and ground state.", "The crystal's relaxation began in space group Immm with 9 atoms in the primitive cell, and didn't keep that symmetry.", "Another structure of this formula, one built by analogy with a form of Sr₂CuF₆, in space group Cmce, lies 44 meV per atom below the crystal.", "The magnetic order is undecided, since the lowest states are too close to rank with confidence.", "The gap depends on the order: in r²SCAN and on the same k-points, another state, with opposed spins and no net moment, has a gap that is 0.11 eV wider.", "Without a U, the gap in r²SCAN of a compound with moments on an open d shell can be several times too narrow."]}, "run_times": {"this_property": ["r²SCAN single point with electric field gradients (36 atoms, 72 k-points, spin-polarised): 97 s on 16 vCPUs (Intel Xeon)."]}}